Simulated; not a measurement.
{"formula": "Ag9Si2O8(NO3)", "space_group": "P1", "property": "relaxed structure and formation energy", "method": {"name": "r²SCAN", "program": "dft", "known_error": "On oxides and halides in our tests, it missed measured formation enthalpies by 0.07 eV per atom and volumes by 1% on average. Its competing phases and elements may have used any of our builds. Put on one zero, their energies agreed within 0.13 meV per atom in nine of ten, but about one magnetic run in fifty ended in another state."}, "notes": ["DFT took every step of the relaxation. No distortion of lower symmetry was looked for, except any that an order of spins or orbitals brings, so the crystal may be unstable against one.", "The hull is built from a list of measured and predicted phases of these elements, in the same method. Most of those were relaxed by a learned potential and then loosely by DFT, which in a few left the potential's cell as it was.", "In our tests the cohesive energies of 22 transition metals missed by 0.4 eV per atom on average, and a compound carries its elements' errors in proportion.", "A label such as Ag1 counts that element's sites, in the structure's order.", "The formation energy is relative to fcc Ag, diamond Si, N₂ molecules and O₂ molecules.", "r²SCAN puts Cu's and Ag's filled d levels too high, so such a compound's gap is typically 0.8 to 1.5 eV too narrow, and can close."], "caution": "Some of these results are doubtful; see the notes after them.", "structure": {"cell": {"a": 5.811, "b": 6.733, "c": 8.61, "alpha": 104.43, "beta": 97.02, "gamma": 98.06}, "sites": [["Ag", "1a", 0, 0, 0], ["Ag", "1a", -0.0169, 0.4081, 0.9589], ["Ag", "1a", 0.1524, 0.7298, 0.6265], ["Ag", "1a", 0.252, 0.2239, 0.6318], ["Ag", "1a", 0.2696, 0.8986, 0.3513], ["Ag", "1a", 0.4895, 0.2116, 0.9783], ["Ag", "1a", 0.6951, 0.5005, 0.617], ["Ag", "1a", 0.7213, 0.1755, 0.3201], ["Ag", "1a", 0.8171, 0.6733, 0.3361], ["Si", "1a", 0.2498, 0.3836, 0.2987], ["Si", "1a", 0.7249, 0.0231, 0.6611], ["N", "1a", 0.4943, 0.7156, 0.9903], ["O", "1a", 0.0928, 0.528, 0.2179], ["O", "1a", 0.0981, 0.1461, 0.2607], ["O", "1a", 0.3696, 0.5942, 0.8638], ["O", "1a", 0.3178, 0.4844, 0.4958], ["O", "1a", 0.4805, 0.0311, 0.7378], ["O", "1a", 0.4091, 0.8575, 0.0767], ["O", "1a", 0.4948, 0.3786, 0.2224], ["O", "1a", 0.6576, 0.925, 0.4641], ["O", "1a", 0.7037, 0.6972, 1.0304], ["O", "1a", 0.8786, 0.8759, 0.7414], ["O", "1a", 0.8797, 0.2604, 0.7007]], "relaxed_in": "r²SCAN", "before_relaxation": {"source": "a calculated one from the Materials Project", "space_group": "P1", "cell": {"a": 5.825, "b": 6.943, "c": 9.01, "alpha": 107.97, "beta": 98.64, "gamma": 95.39}, "sites": [["Ag", "1a", 0, 0, 0], ["Ag", "1a", 0.0043, 0.4059, 0.9735], ["Ag", "1a", 0.1658, 0.7495, 0.6285], ["Ag", "1a", 0.2431, 0.246, 0.6288], ["Ag", "1a", 0.2574, 0.9017, 0.3452], ["Ag", "1a", 0.4866, 0.2142, 0.9876], ["Ag", "1a", 0.7165, 0.5235, 0.6358], ["Ag", "1a", 0.7489, 0.1886, 0.3513], ["Ag", "1a", 0.8148, 0.6789, 0.3474], ["Si", "1a", 0.2617, 0.3874, 0.3062], ["Si", "1a", 0.7186, 0.0384, 0.6682], ["N", "1a", 0.5111, 0.7192, 0.9884], ["O", "1a", 0.1032, 0.5358, 0.2327], ["O", "1a", 0.1073, 0.1549, 0.2572], ["O", "1a", 0.328, 0.621, 0.8875], ["O", "1a", 0.3292, 0.487, 0.5026], ["O", "1a", 0.4728, 0.0542, 0.7413], ["O", "1a", 0.494, 0.8656, 0.1098], ["O", "1a", 0.5087, 0.3756, 0.235], ["O", "1a", 0.6476, 0.9384, 0.4721], ["O", "1a", 0.713, 0.6728, 0.9662], ["O", "1a", 0.8749, 0.8885, 0.7414], ["O", "1a", 0.8755, 0.2691, 0.7155]]}}, "values": {"formation_energy_eV_per_atom": -0.93, "energy_above_hull_meV_per_atom": 8, "cohesive_energy_eV_per_atom": 4.03, "band_gap_eV": 0.6, "gap_is_direct": false, "least_direct_gap_eV": 0.68, "density_g_per_cm3": 6.34, "volume_Å3_per_atom": 13.86, "magnetic_order": "none", "dimensions_of_bonding": 3, "is_polar": true, "nearest_neighbours_Å": {"N–O": 1.26, "Si–O": 1.63, "Ag–O": 2.11}, "neighbours": {"Ag1 and Ag2": "4 O (2 at 2.15 to 2.18 and 2 at 2.57 to 2.75 Å, the nearest two 174 to 175° apart) and 2 Ag at 2.87 to 3.05 Å [AgO₄, with angles of 77 to 175°]", "Ag3": "4 O (2 at 2.17 to 2.19 and 2 at 2.48 to 2.69 Å, the nearest two 158° apart) and 3 Ag (1 at 2.86, 1 at 2.88 and 1 at 2.98 Å) [AgO₄, with angles of 77 to 158°]", "Ag4": "4 O (3 at 2.25 to 2.35 and 1 at 2.72 Å) and 3 Ag (1 at 2.85, 1 at 2.99 and 1 at 3.16 Å) [AgO₄, all to one side, with angles of 73 to 135°; 1 more O at 3.10 Å]", "Ag5": "4 O at 2.30 to 2.56 Å and 4 Ag at 2.82 to 3.08 Å", "Ag6": "3 O (1 at 2.11, 1 at 2.12 and 1 at 2.72 Å, the nearest two 177° apart) and 4 Ag (1 at 3.03, 1 at 3.05 and 2 at 3.16 Å) [1 more O at 3.11 Å]", "Ag7": "3 O (1 at 2.27, 1 at 2.29 and 1 at 2.51 Å) and 4 Ag at 2.86 to 3.05 Å", "Ag8": "4 O (3 at 2.26 to 2.34 and 1 at 2.83 Å) and 3 Ag (1 at 2.96, 1 at 3.08 and 1 at 3.16 Å) [AgO₄, with angles of 80 to 134°; 1 more O at 3.18 Å]", "Ag9": "4 O at 2.17 to 2.68 Å and 3 Ag (1 at 2.82, 1 at 2.88 and 1 at 3.05 Å) [AgO₄, with angles of 78 to 157°]", "Si1 and Si2": "4 O at 1.63 to 1.65 Å [SiO₄ tetrahedron]", "N": "3 O at 1.26 Å", "O1 and O10": "1 Si at 1.64 Å and 3 Ag (2 at 2.15 to 2.21 and 1 at 2.48 to 2.51 Å)", "O2, O4, O5, O7, O8 and O11": "1 Si at 1.63 to 1.65 Å and 3 Ag at 2.11 to 2.48 Å", "O3 and O9": "1 N at 1.26 Å and 3 Ag at 2.57 to 2.73 Å", "O6": "1 N at 1.26 Å and 4 Ag at 2.56 to 2.83 Å"}, "shortest_distances_of_other_pairs_Å": {"Ag–Si": 3.18}, "lowest_mixture_of_other_formulas": [{"formula": "Ag4SiO4", "space_group": "P4_2/n", "share_of_atoms": 0.783, "formation_energy_eV_per_atom": -1.114, "structure_is_from": "the Materials Project"}, {"formula": "AgNO3", "space_group": "Pbca", "share_of_atoms": 0.217, "formation_energy_eV_per_atom": -0.3, "structure_is_from": "the Materials Project"}], "energy_above_that_mixture_meV_per_atom": 8}, "notes_on_the_results": {"notes": ["With a gap as narrow as this crystal's, r²SCAN can put the wrong valley lowest, as it does in Ge.", "The crystal's relaxation moved far from the starting structure.", "Through its 3 to 4 O, each Ag shares edges with 0 to 2 Ag, and corners with 4 to 7 Ag (Ag–O–Ag 68 to 123°), 2 to 3 Si and 0 to 2 N. Through its 4 O, each Si shares corners with 12 Ag. Through its 3 O, N shares corners with 10 Ag.", "Started from a learned potential's guess instead, DFT relaxes the crystal into another form, which isn't clearly lower.", "No lower state came from starting with parallel or opposed spins.", "The band gap is indirect, from the zone-boundary point k = (0, 0.5, 0) to Γ. The least direct gap lies at Γ. Here k is in the reciprocal axes of the conventional cell."]}, "run_times": {"relaxation_and_ground_state": ["The learned potential PET-MAD, first guess at the structure, which DFT may not use (23 atoms): 18 s on 4 vCPUs (Intel Xeon).", "r²SCAN single point, 11 runs (23 atoms): from 24 s (48 k-points, light settings) to 3.6 min (140 k-points) on 4 vCPUs, summing to 13 min.", "r²SCAN relaxation, 4 runs (23 atoms): from 47 s (36 k-points, 7 steps) to 1.9 min (72 k-points, 7 steps) on 4 vCPUs, summing to 5.3 min.", "r²SCAN relaxation (23 atoms, 144 k-points, 2 steps): 39 s on 16 vCPUs (Intel Xeon).", "r²SCAN single point with band energies (23 atoms, 84 k-points, bands at 239 k-points): 39 s on 16 vCPUs (AMD EPYC).", "r²SCAN single point with band energies (23 atoms, 84 k-points, bands at 52 k-points): 88 s on 4 vCPUs (Intel Xeon 6975P-C).", "Together these used 1.7 vCPU-hours."]}}